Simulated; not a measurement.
{"material": "Ti₂Pd on AlGaN₂(0001)", "family": "contacts to nitride semiconductors", "design": {"semiconductor": "AlGaN2", "face": "(0001)", "contact": "Ti2Pd"}, "name": "Ti₂Pd on AlGaN₂(0001)", "semiconductor": "AlGaN2", "semiconductor_face": "(0001)", "contact": "Ti2Pd", "contact_structure": "relaxed from COD 1522585", "contact_space_group": "I4/mmm", "spin": "none, so any magnetic order is left out", "terminating_element": null, "segregated_element": null, "method": "Periodic cells of alternating semiconductor and contact, each with two interfaces and its own orientation of the contact, which takes the strain. The learned potential PET-MAD chose each cell's endings and arrangement. Our DFT code then relaxed all but the semiconductor's middle in r²SCAN (PAW, 480 eV). A barrier joins r²SCAN's Fermi level to the bulk's HSE06 band edges through the electrostatic potential in that middle, with spin–orbit coupling in the valence edge. It is the named face's, and the interface energy is the mean of that face's and the opposite one's. The interface energy is against the bulk semiconductor and the strained contact, whose strain energy is the learned potential's, at the chemical potentials given, which are in the middle of any range that is left free, and against the pure element for any added atoms. That with no reservoir has each cell at the potentials that favour it least, of those that the two crystals allow with the difference between the two mixed elements held as given. A relaxation has settled once its forces are under 0.12 eV/Å and the next step promises under 0.03 eV, or once they are under 0.35 eV/Å and two steps have gained under 0.03 eV.", "check_against_measurements": {"summary": "This method failed its comparison with measurements on such contacts. Against published electron barriers of 13 contacts on GaN and AlN, it was 1.16 eV off (root mean square), though studies of n-type and p-type layers differ by more than that among themselves. Within one study, the difference between two contacts was 1.00 eV off, which is worse than the 0.42 eV of predicting none. AlGaN₂, BN, most compounds and interface energies are unchecked. That comparison came before the search was made to favour stoichiometric faces, and a rerun of most of its cases was still worse than predicting none. The calculated gaps of GaN and AlN are 3.15 and 5.61 eV, against a measured 3.43 (Liu et al., MRS Proceedings) and 6.02 (Physical Review B 82, 075208, 2010). So these values are this method's, and aren't known to be a real contact's.", "properties": {}}, "notes": ["across this face the ordered alloy is a stack of pure planes, and each face is tried with only three of its four endings, so which parent compound's layer the contact meets, and a surplus of up to a plane, needn't be a preference", "on this polar face the barrier is rough, as the potential's slope in the semiconductor's middle is followed in a straight line to the face", "every interface is clean and at 0 K; the search lets the outer 3 to 4 Å of each crystal mix, which for a reactive metal can take up most or all of the contact, as that may be only 11 Å thick", "the search is short and can miss the lowest arrangement, and the barriers have no image lowering or band bending", "the k-mesh is shifted to leave out the zone's centre, so states at a band's very edge aren't sampled; a negative barrier means that the Fermi level lies in the band, and its size is rough", "VASP supplied the band edges' small steps from the k-mesh to the true extrema, and the spin–orbit shift", "the two mixed elements' chemical potentials differ as the energies of formation of AlN and GaN do, or as nearly as the contact allows", "in choosing the cells, any more or less N than a stoichiometric face has was priced at whichever end of the semiconductor's range of chemical potentials favours it least", "AlGaN₂ is an ordered crystal, which stands for the alloy with equal parts", "the search could add or remove outer atoms, so the element that meets the contact needn't be the one that usually ends this face"], "caution": "Some of these results are doubtful; see the notes after them.", "electron_barrier_eV": 0.45, "hole_barrier_eV": 3.74, "hse06_band_gap_eV": 4.18, "interface_energy_J_per_m2": -0.84, "interface_energy_with_no_reservoir_J_per_m2": 0.2, "values_are": "means over the cells", "cells_without_a_result": 0, "barrier_standard_error_eV": 0.27, "barrier_standard_error_is": "from the 0.27 eV by which such a contact's cells usually scatter", "chemical_potentials_against_the_elements_eV": {"Al": -2.6, "Ga": -0.65, "N": -0.65, "Ti": -0.35, "Pd": -0.7}, "cells": [{"contact_face": "(101)", "contact_strains_percent": [4.7, 1.4], "area_angstrom2": 68.5, "formula": "Al32Ga32N74Pd16Ti39", "electron_barrier_eV": 0.45, "hole_barrier_eV": 3.74, "interface_energy_J_per_m2": -0.84, "rough_electron_barrier_at_the_opposite_face_eV": 0.71, "k_mesh": [4, 4, 1], "largest_force_eV_per_angstrom": 0.091, "relaxation_settled": true, "thickest_mixed_layer_angstrom": 1.4, "contact_atoms": 55, "contact_atoms_over_3.6_angstrom_from_the_semiconductors": 24, "structure_from_the_learned_potential": {"lattice_angstrom": [[6.291, 0.0, 0.0], [0.0, 10.896, 0.0], [-0.0, -3.842, 34.631]], "species": ["Ti", "Ti", "Ti", "Ti", "Pd", "Pd", "Pd", "Pd", "N", "N", "Ti", "Ti", "Ti", "Ti", "Ti", "Ti", "N", "N", "N", "N", "N", "N", "N", "N", "Ga", "Ga", "Ga", "Ga", "Ga", "Ga", "Ga", "Ga", "N", "N", "N", "N", "N", "N", "N", "N", "Al", "Al", "Al", "Al", "Al", "Al", "Al", "Al", "N", "N", "N", "N", "N", "N", "N", "N", "Ga", "Ga", "Ga", "Ga", "Ga", "Ga", "Ga", "Ga", "N", "N", "N", "N", "N", "N", "N", "N", "Al", "Al", "Al", "Al", "Al", "Al", "Al", "Al", "N", "N", "N", "N", "N", "N", "N", "N", "Ga", "Ga", "Ga", "Ga", "Ga", "Ga", "Ga", "Ga", "N", "N", "N", "N", "N", "N", "N", "N", "Al", "Al", "Al", "Al", "Al", "Al", "Al", "Al", "N", "N", "N", "N", "N", "N", "N", "N", "Ga", "Ga", "Ga", "Ga", "Ga", "Ga", "Ga", "Ga", "Al", "Al", "Al", "N", "N", "N", "N", "N", "N", "N", "Al", "Al", "Al", "Al", "N", "Al", "Ti", "N", "N", "N", "N", "N", "N", "N", "N", "Ti", "Ti", "Ti", "Ti", "Ti", "Ti", "Ti", "Ti", "Pd", "Pd", "Pd", "Pd", "Ti", "Ti", "Ti", "Ti", "Ti", "Ti", "Ti", "Ti", "Pd", "Pd", "Pd", "Pd", "Ti", "Ti", "Ti", "Ti", "Ti", "Ti", "Ti", "Ti", "Pd", "Pd", "Pd", "Pd", "Ti", "Ti", "Ti", "Ti"], "cartesian_positions_angstrom": [[3.151, 2.253, -14.441], [6.293, 2.253, -14.441], [1.576, 8.13, -14.287], [4.721, 8.129, -14.284], [4.721, 4.177, -13.696], [1.575, 4.175, -13.698], [3.151, 10.327, -13.563], [6.298, 10.327, -13.563], [3.147, 7.272, -13.293], [6.293, 7.272, -13.293], [1.575, 6.544, -12.206], [4.721, 6.544, -12.205], [1.579, 1.193, -12.236], [4.724, 1.193, -12.235], [3.149, 3.666, -11.826], [6.295, 3.666, -11.826], [3.143, 0.092, -10.713], [6.288, 0.092, -10.713], [1.573, 8.047, -10.614], [4.718, 8.047, -10.614], [3.147, 5.441, -10.598], [6.293, 5.441, -10.598], [1.572, 2.764, -10.553], [4.718, 2.764, -10.553], [1.571, 9.925, -10.085], [4.717, 9.925, -10.085], [3.146, 7.319, -9.807], [6.291, 7.319, -9.807], [3.147, 1.755, -9.757], [0.002, 1.755, -9.757], [1.575, 4.626, -9.73], [4.721, 4.626, -9.73], [1.572, 9.979, -8.046], [4.718, 9.979, -8.046], [6.291, 7.257, -7.891], [3.146, 7.257, -7.891], [3.146, 1.823, -7.876], [6.291, 1.823, -7.876], [4.719, 4.547, -7.853], [1.574, 4.547, -7.853], [3.145, 10.853, -7.371], [6.29, 10.853, -7.371], [1.572, 8.194, -7.331], [4.718, 8.194, -7.331], [4.718, 2.718, -7.265], [1.573, 2.718, -7.265], [6.291, 5.471, -7.25], [3.146, 5.471, -7.25], [-0.002, -0.011, -5.482], [3.144, -0.011, -5.482], [1.571, 2.723, -5.418], [-0.001, 5.453, -5.407], [4.717, 2.723, -5.418], [3.144, 5.453, -5.407], [1.572, 8.182, -5.456], [4.717, 8.182, -5.456], [4.717, 9.992, -4.758], [1.572, 9.992, -4.758], [-0.001, 1.798, -4.748], [4.717, 4.54, -4.728], [3.144, 1.798, -4.748], [1.572, 4.54, -4.728], [-0.001, 7.283, -4.748], [3.145, 7.283, -4.748], [4.718, 9.988, -2.798], [1.573, 9.988, -2.798], [0.0, 1.816, -2.798], [4.718, 4.54, -2.798], [3.145, 1.816, -2.798], [1.573, 4.54, -2.798], [0.0, 7.264, -2.798], [3.145, 7.264, -2.798], [0.0, 0.0, -2.226], [3.145, 0.0, -2.226], [1.573, 2.724, -2.226], [0.0, 5.448, -2.226], [4.718, 2.724, -2.226], [3.145, 5.448, -2.226], [1.573, 8.172, -2.226], [4.718, 8.172, -2.226], [0.0, 0.0, -0.334], [3.145, 0.0, -0.334], [1.573, 2.724, -0.334], [0.0, 5.448, -0.334], [4.718, 2.724, -0.334], [3.145, 5.448, -0.334], [1.573, 8.172, -0.334], [4.718, 8.172, -0.334], [4.718, 9.988, 0.334], [1.573, 9.988, 0.334], [0.0, 1.816, 0.334], [4.718, 4.54, 0.334], [3.145, 1.816, 0.334], [1.573, 4.54, 0.334], [0.0, 7.264, 0.334], [3.145, 7.264, 0.334], [4.718, 9.988, 2.3], [1.573, 9.988, 2.3], [0.0, 1.816, 2.3], [4.718, 4.54, 2.3], [3.145, 1.816, 2.3], [1.573, 4.54, 2.3], [0.0, 7.264, 2.3], [3.145, 7.264, 2.3], [0.0, 0.0, 2.872], [3.145, 0.0, 2.872], [1.573, 2.724, 2.872], [0.0, 5.448, 2.872], [4.718, 2.724, 2.872], [3.145, 5.448, 2.872], [1.573, 8.172, 2.872], [4.718, 8.172, 2.872], [-0.018, 0.004, 4.779], [3.161, 0.005, 4.779], [1.572, 2.731, 4.788], [0.003, 5.455, 4.791], [4.717, 2.701, 4.761], [3.14, 5.455, 4.792], [1.571, 8.18, 4.807], [4.716, 8.163, 4.807], [4.718, 9.979, 5.444], [1.572, 10.029, 5.363], [0.001, 1.818, 5.42], [4.717, 4.509, 5.32], [3.143, 1.818, 5.42], [1.572, 4.541, 5.412], [-0.0, 7.267, 5.432], [3.143, 7.267, 5.432], [6.166, 5.346, 7.855], [3.27, 5.345, 7.855], [1.572, 8.381, 7.838], [4.718, 4.432, 7.298], [1.573, 4.574, 7.454], [1.572, 10.109, 7.348], [3.111, 7.24, 7.48], [0.034, 7.241, 7.48], [0.005, 1.831, 7.404], [3.14, 1.831, 7.404], [4.718, 2.667, 7.977], [1.572, 2.718, 8.009], [3.161, 0.036, 7.963], [-0.016, 0.036, 7.963], [4.718, 9.957, 7.45], [4.718, 8.142, 8.123], [1.573, 6.42, 9.232], [4.717, 2.708, 9.866], [1.572, 2.701, 9.905], [0.002, 0.022, 9.857], [3.14, 0.021, 9.857], [4.716, 8.135, 10.0], [3.159, 5.454, 9.824], [-0.012, 5.454, 9.822], [1.572, 8.214, 9.843], [4.716, 9.985, 10.584], [3.159, 1.858, 10.714], [1.57, 9.998, 10.589], [6.275, 1.858, 10.714], [4.72, 4.618, 10.664], [1.574, 4.476, 10.897], [3.212, 7.238, 11.172], [6.216, 7.235, 11.173], [3.184, 3.458, 12.827], [6.251, 3.462, 12.827], [4.719, 8.978, 12.912], [1.575, 8.947, 12.879], [4.715, 5.693, 13.38], [0.002, 0.215, 13.496], [3.151, 0.215, 13.497], [1.57, 5.685, 13.495], [4.719, 2.306, 14.608], [6.295, 7.775, 14.531], [1.574, 2.323, 14.573], [3.14, 7.775, 14.532], [4.72, 10.041, 15.482], [6.278, 4.42, 15.485], [1.574, 10.036, 15.459], [3.161, 4.421, 15.484], [4.72, 6.427, 16.374], [6.297, 1.069, 16.521], [1.574, 6.426, 16.388], [3.141, 1.068, 16.521], [4.72, 3.202, 17.473], [6.291, 8.651, 17.311], [1.575, 3.212, 17.462], [3.149, 8.651, 17.311], [4.722, -0.145, 18.296], [6.288, 5.249, 18.279], [1.576, -0.162, 18.293], [3.153, 5.249, 18.278], [4.722, 7.281, 19.218], [6.296, 2.048, 19.59], [1.577, 7.283, 19.218], [3.148, 2.048, 19.59]]}, "structure_relaxed_in_r2scan": {"lattice_angstrom": [[6.291, 0.0, 0.0], [0.0, 10.896, 0.0], [0.001, -3.703, 34.664]], "species": ["Ti", "Ti", "Ti", "Ti", "Pd", "Pd", "Pd", "Pd", "N", "N", "Ti", "Ti", "Ti", "Ti", "Ti", "Ti", "N", "N", "N", "N", "N", "N", "N", "N", "Ga", "Ga", "Ga", "Ga", "Ga", "Ga", "Ga", "Ga", "N", "N", "N", "N", "N", "N", "N", "N", "Al", "Al", "Al", "Al", "Al", "Al", "Al", "Al", "N", "N", "N", "N", "N", "N", "N", "N", "Ga", "Ga", "Ga", "Ga", "Ga", "Ga", "Ga", "Ga", "N", "N", "N", "N", "N", "N", "N", "N", "Al", "Al", "Al", "Al", "Al", "Al", "Al", "Al", "N", "N", "N", "N", "N", "N", "N", "N", "Ga", "Ga", "Ga", "Ga", "Ga", "Ga", "Ga", "Ga", "N", "N", "N", "N", "N", "N", "N", "N", "Al", "Al", "Al", "Al", "Al", "Al", "Al", "Al", "N", "N", "N", "N", "N", "N", "N", "N", "Ga", "Ga", "Ga", "Ga", "Ga", "Ga", "Ga", "Ga", "Al", "Al", "Al", "N", "N", "N", "N", "N", "N", "N", "Al", "Al", "Al", "Al", "N", "Al", "Ti", "N", "N", "N", "N", "N", "N", "N", "N", "Ti", "Ti", "Ti", "Ti", "Ti", "Ti", "Ti", "Ti", "Pd", "Pd", "Pd", "Pd", "Ti", "Ti", "Ti", "Ti", "Ti", "Ti", "Ti", "Ti", "Pd", "Pd", "Pd", "Pd", "Ti", "Ti", "Ti", "Ti", "Ti", "Ti", "Ti", "Ti", "Pd", "Pd", "Pd", "Pd", "Ti", "Ti", "Ti", "Ti"], "cartesian_positions_angstrom": [[3.147, 2.25, -14.497], [6.291, 2.25, -14.497], [1.573, 8.125, -14.261], [4.719, 8.127, -14.264], [4.719, 4.141, -13.744], [1.573, 4.14, -13.757], [3.146, 10.359, -13.634], [6.291, 10.359, -13.634], [3.147, 7.259, -13.288], [6.29, 7.259, -13.288], [1.573, 6.461, -12.235], [4.719, 6.466, -12.235], [1.573, 1.207, -12.285], [4.719, 1.209, -12.285], [3.142, 3.692, -11.883], [6.295, 3.692, -11.883], [3.146, 0.087, -10.655], [6.291, 0.087, -10.655], [1.573, 8.059, -10.559], [4.718, 8.058, -10.559], [3.146, 5.451, -10.532], [6.291, 5.451, -10.532], [1.573, 2.771, -10.51], [4.718, 2.771, -10.509], [1.573, 9.93, -10.11], [4.718, 9.93, -10.11], [3.146, 7.32, -9.818], [6.291, 7.32, -9.818], [3.146, 1.777, -9.792], [-0.0, 1.777, -9.792], [1.573, 4.618, -9.749], [4.718, 4.617, -9.749], [1.573, 9.982, -7.998], [4.718, 9.983, -7.998], [6.291, 7.258, -7.854], [3.146, 7.258, -7.854], [3.146, 1.828, -7.861], [6.291, 1.828, -7.861], [4.718, 4.549, -7.832], [1.573, 4.549, -7.832], [3.145, 10.862, -7.388], [6.291, 10.862, -7.388], [1.573, 8.195, -7.343], [4.718, 8.196, -7.344], [4.718, 2.721, -7.285], [1.573, 2.72, -7.285], [6.291, 5.472, -7.266], [3.146, 5.472, -7.266], [0.0, -0.005, -5.461], [3.146, -0.005, -5.461], [1.573, 2.725, -5.403], [0.0, 5.452, -5.389], [4.718, 2.725, -5.403], [3.146, 5.452, -5.389], [1.573, 8.182, -5.432], [4.718, 8.182, -5.432], [4.718, 9.994, -4.776], [1.573, 9.995, -4.776], [0.0, 1.801, -4.765], [4.718, 4.54, -4.745], [3.146, 1.801, -4.765], [1.573, 4.54, -4.745], [0.0, 7.283, -4.764], [3.146, 7.283, -4.764], [4.718, 9.988, -2.798], [1.573, 9.988, -2.798], [0.0, 1.816, -2.798], [4.718, 4.54, -2.798], [3.145, 1.816, -2.798], [1.573, 4.54, -2.798], [0.0, 7.264, -2.798], [3.145, 7.264, -2.798], [0.0, 0.0, -2.226], [3.145, 0.0, -2.226], [1.573, 2.724, -2.226], [0.0, 5.448, -2.226], [4.718, 2.724, -2.226], [3.145, 5.448, -2.226], [1.573, 8.172, -2.226], [4.718, 8.172, -2.226], [0.0, 0.0, -0.334], [3.145, 0.0, -0.334], [1.573, 2.724, -0.334], [0.0, 5.448, -0.334], [4.718, 2.724, -0.334], [3.145, 5.448, -0.334], [1.573, 8.172, -0.334], [4.718, 8.172, -0.334], [4.718, 9.988, 0.334], [1.573, 9.988, 0.334], [0.0, 1.816, 0.334], [4.718, 4.54, 0.334], [3.145, 1.816, 0.334], [1.573, 4.54, 0.334], [0.0, 7.264, 0.334], [3.145, 7.264, 0.334], [4.718, 9.988, 2.3], [1.573, 9.988, 2.3], [0.0, 1.816, 2.3], [4.718, 4.54, 2.3], [3.145, 1.816, 2.3], [1.573, 4.54, 2.3], [0.0, 7.264, 2.3], [3.145, 7.264, 2.3], [0.0, 0.0, 2.872], [3.145, 0.0, 2.872], [1.573, 2.724, 2.872], [0.0, 5.448, 2.872], [4.718, 2.724, 2.872], [3.145, 5.448, 2.872], [1.573, 8.172, 2.872], [4.718, 8.172, 2.872], [-0.015, -0.001, 4.757], [3.16, -0.001, 4.757], [1.572, 2.724, 4.768], [0.006, 5.447, 4.771], [4.718, 2.7, 4.744], [3.139, 5.447, 4.771], [1.572, 8.168, 4.778], [4.718, 8.155, 4.781], [4.718, 9.97, 5.453], [1.572, 10.011, 5.384], [-0.0, 1.812, 5.437], [4.718, 4.507, 5.359], [3.145, 1.812, 5.437], [1.572, 4.532, 5.446], [0.002, 7.26, 5.461], [3.143, 7.26, 5.461], [6.173, 5.339, 7.911], [3.263, 5.339, 7.911], [1.572, 8.358, 7.909], [4.718, 4.428, 7.3], [1.572, 4.539, 7.43], [1.572, 10.079, 7.324], [3.118, 7.232, 7.448], [0.026, 7.233, 7.448], [0.001, 1.815, 7.386], [3.144, 1.815, 7.386], [4.718, 2.656, 8.021], [1.572, 2.695, 8.035], [3.158, 0.016, 7.972], [-0.014, 0.017, 7.972], [4.718, 9.949, 7.414], [4.718, 8.126, 8.12], [1.572, 6.407, 9.301], [4.717, 2.67, 9.893], [1.572, 2.64, 9.908], [-0.004, 0.0, 9.836], [3.148, -0.0, 9.836], [4.718, 8.121, 9.979], [3.165, 5.418, 9.828], [-0.02, 5.418, 9.828], [1.572, 8.236, 9.848], [4.717, 9.976, 10.557], [3.163, 1.822, 10.75], [1.572, 10.015, 10.608], [6.272, 1.822, 10.75], [4.718, 4.596, 10.711], [1.572, 4.429, 10.853], [3.226, 7.247, 11.184], [6.21, 7.247, 11.184], [3.166, 3.596, 12.836], [6.272, 3.596, 12.836], [4.72, 9.01, 12.892], [1.574, 8.96, 12.867], [4.719, 5.754, 13.388], [-0.029, 0.313, 13.399], [3.178, 0.312, 13.399], [1.574, 5.782, 13.442], [4.719, 2.342, 14.541], [6.286, 7.81, 14.476], [1.574, 2.372, 14.526], [3.153, 7.81, 14.476], [4.72, 10.103, 15.47], [6.298, 4.481, 15.516], [1.574, 10.102, 15.441], [3.141, 4.481, 15.516], [4.72, 6.542, 16.376], [6.295, 1.164, 16.506], [1.574, 6.547, 16.383], [3.144, 1.164, 16.506], [4.719, 3.303, 17.496], [6.292, 8.759, 17.251], [1.574, 3.308, 17.495], [3.147, 8.759, 17.251], [4.72, -0.088, 18.276], [6.29, 5.364, 18.282], [1.574, -0.097, 18.268], [3.149, 5.364, 18.282], [4.719, 7.461, 19.176], [6.292, 2.204, 19.597], [1.574, 7.463, 19.176], [3.146, 2.204, 19.597]]}}], "notes_on_the_results": {"notes": ["in cell 1 one or more of the contact's atoms have at least four N neighbours, as in their nitride, which the mixed layer's thickness can miss; the barrier is that of this reacted interface", "in cell 1 the two interfaces together hold much more N than the semiconductor's formula gives, as the search could add and remove atoms; a real contact with less N to draw on could have another barrier", "a negative interface energy may mean that the two crystals gain by reacting, or may come from where a free chemical potential was put in its range. The barrier is that of the arrangements found, and another search could give a different one", "the search could add or remove atoms at the chemical potentials given, as if from a reservoir, and the interface energy includes what that gained; had the two crystals been their only source, with pure elements left over or the alloy's proportions shifted, the same cells would give 0.20 J/m², or less if those elements reacted in turn"]}, "run_times": ["structure search with the learned potential PET-MAD, 4 runs (136 to 198 atoms): 599 to 1,022 s each on 16 vCPUs (AMD EPYC).", "r²SCAN relaxation in our DFT code (193 atoms): 578 s on 16 vCPUs (Intel Xeon).", "r²SCAN single point in our DFT code (193 atoms): 3,219 s on 16 vCPUs (Intel Xeon)."]}